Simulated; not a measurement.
{"formula": "Li3P7", "space_group": "P2_12_12_1", "property": "refractive index and optical absorption", "method": {"name": "r²SCAN by independent particles, moved to HSE06's gap, without excitons, local fields, phonons or spin–orbit coupling", "program": "dft", "known_error": "In our tests on 54 crystals with direct gaps over 1.2 eV, it missed the refractive index measured below the gap by 3% on average, while Abbe numbers were about a quarter too high, and absorption near the edge was often only half the measured."}, "notes": ["The onsets share the error of HSE06's gap. In our tests on 150 semiconductors to which it gave 1 to 4 eV, HSE06 missed the measured gap by 0.3 eV on average, and was up to about 1 eV too narrow in ionic ones.", "Coordinates of k are in the reciprocal axes of the conventional cell.", "The remaining notes are on the crystal's structure and ground state.", "The gap in r²SCAN is typically 20 to 30% too narrow, by our tests."], "structure": {"cell": {"a": 7.625, "b": 9.831, "c": 10.536}, "sites": [["Li", "4a", 0.0703, 0.0255, 0.0147], ["Li", "4a", 0.0977, 0.801, 0.8093], ["Li", "4a", 0.1508, 0.6929, 0.3161], ["P", "4a", 0.0334, 0.9298, 0.2343], ["P", "4a", 0.0339, 0.9436, 0.566], ["P", "4a", 0.0945, 0.6334, 0.0048], ["P", "4a", 0.1265, 0.2816, 0.0046], ["P", "4a", 0.1366, 0.0483, 0.3882], ["P", "4a", 0.1841, 0.4287, 0.6178], ["P", "4a", 0.218, 0.3747, 0.1805]], "relaxed_in": "r²SCAN", "starting_structure": "a calculated one from the Materials Project"}, "values": {"refractive_index_at_long_wavelengths": 2.69, "electronic_permittivity": 7.22, "refractive_index_at_589_nm": 2.94, "refractive_index_at_589_nm_by_polarisation": {"along a": 2.93, "along b": 2.93, "along c": 2.95}, "birefringence_at_long_wavelengths": 0.017, "birefringence_at_589_nm": 0.023, "abbe_number": null, "onset_of_direct_absorption_at_1_per_μm_eV": 2.68, "onset_above_band_gap_eV": 0.15, "onset_of_direct_absorption_at_10_per_μm_eV": 3.16, "direct_absorption_at_589_nm_per_μm": 0, "efficiency_of_an_ideal_solar_cell_0.5_μm_thick_by_direct_absorption_percent": 8.3}, "ground_state": {"method": "r²SCAN", "program": "dft", "energy_above_hull_meV_per_atom": 3, "magnetic_order": "none"}, "notes_on_the_results": {"notes": ["Every transition is moved up by 0.43 eV, which makes the least direct gap 2.66 eV, as in HSE06. The band gap in HSE06 is 2.53 eV, and without phonons nothing is absorbed between the two.", "The transition across r²SCAN's least direct gap, at a point near k = (0.04, 0.06, 0.28), is weak: its Kane energy 2|p|²/m is 0.05 eV, as a mean over polarisations (0.05 along a, 0.02 along b and 0.07 along c). The first transition at that point whose mean Kane energy is 1 eV or more lies 0.66 eV higher.", "Some polarisation reaches 1 per μm at 2.67 eV, and at 2.79 eV all of them do, a spread of 0.12 eV. By axis, it is first reached at 2.69 eV along a, 2.67 eV along b and 2.79 eV along c.", "Up to 10 eV, the mean ε₂, smoothed, has a peak of 12 at 5.4 eV.", "The mean index rises by 0.2557 from 656 to 486 nm, for an Abbe number of 7.6, which doesn't count, since the crystal absorbs at or near those wavelengths.", "Sunlight (AM1.5G) offers 5.8 mA/cm² above the band gap of 2.53 eV, of which a film 500 nm thick on a mirror, with no reflection at its front, absorbs 4.1 by direct transitions. With only the radiative loss of a perfect absorber with that gap, a film's efficiency would be 8.3%."]}, "run_times": {"this_property": ["HSE06 single point with band energies (40 atoms, 3×3×3 k-mesh, bands at 8 k-points): 75 s on 32 vCPUs (AMD EPYC).", "r²SCAN single point with independent-particle optics (40 atoms, 24 k-points, 152 empty bands): 43 min on 4 vCPUs (AMD EPYC).", "r²SCAN single point with independent-particle optics (40 atoms, 24 k-points, 1 k-point for the optics, 63 empty bands): 26 s on 16 vCPUs (AMD EPYC).", "Together these used 3.7 vCPU-hours."]}}